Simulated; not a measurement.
{"formula": "Hf2Fe2Ir2GaAl", "space_group": "P-4m2", "property": "Mössbauer parameters", "of": {"nucleus": "193Ir"}, "method": {"name": "r²SCAN", "program": "dft", "known_error": "These runs use's own PAW data, which differ from the ground state's."}, "notes": ["Spin–orbit coupling is left out, which can move the gradients at and beside Hf and Ir. In our tests it moved some heavy elements' by next to nothing, and Bi's in Bi₂Se₃ by over half.", "Where the asymmetry is near 1, the signs and Vzz's axis say little.", "The remaining notes are on the crystal's structure and ground state.", "r²SCAN puts the magnetic metals Cr, Fe and Co too low in energy beside many of their compounds, so one that has been made can seem unstable, most of all where that element is among its competing phases.", "In an intermetallic compound, boride, carbide or silicide of a transition metal, the gap in r²SCAN can be too wide as well as too narrow."], "values": {"sites": {"Ir": {"isomer_shift_mm_per_s": 0.64, "quadrupole_splitting_mm_per_s": -0.3, "Vzz_1e21_V_per_m2": -1.74, "asymmetry": 0.89, "Vzz_axis": "at right angles to c"}}}, "structure": {"cell": {"a": 4.347, "c": 6.148}, "sites": [["Hf", "1a", 0, 0, 0], ["Hf", "1c", 0.5, 0.5, 0.5], ["Fe", "2g", 0, 0.5, 0.2509], ["Ir", "2g", 0, 0.5, 0.7474], ["Ga", "1b", 0.5, 0.5, 0], ["Al", "1d", 0, 0, 0.5]], "relaxed_in": "r²SCAN", "starting_structure": "a calculated one from the Open Quantum Materials Database"}, "ground_state": {"method": "r²SCAN", "program": "dft", "energy_above_hull_meV_per_atom": 103, "magnetic_order": "none"}, "notes_on_the_results": {"notes": ["The parameters are for atoms at rest. Velocities are for the γ ray of 73 keV. The splitting has the sign of eQVzz, for the ground level's tabulated quadrupole moment Q of +751 mb (Stone, IAEA, INDC(NDS)-0833, 2021).", "By Löwdin's projections in the DFT code, Ir's d orbitals hold 8.01 electrons, and dxy + dx²−y² − (dxz + dyz)/2 − dz² is 0.00, with z along the axis of Vzz. These counts move charge from anions to cations, so they compare only between sites with like neighbours, and to about 0.03 electron. A positive imbalance makes Vzz more positive, but uneven p orbitals, which aren't counted, often outweigh it.", "The isomer shift is against Ir metal, from the density at the nucleus by a straight line that is fitted to the measured shifts of 7 sites. So few sites make the known error itself unsure, and five of them are complex ions, which we calculated in salts of our own choice."]}, "run_times": {"this_property": ["r²SCAN single point with electric field gradients (8 atoms, 360 k-points): 39 s on 4 vCPUs (Intel Xeon).", "r²SCAN single point (8 atoms, 360 k-points): 32 s on 4 vCPUs (AMD EPYC).", "Together these used 4.7 vCPU-minutes."]}}